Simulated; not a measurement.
{"formula": "Ge", "space_group": "Fd-3m", "property": "point defect", "of": {"defect": "Na on Ge's site"}, "method": {"name": "HSE06 supercell at one k-point, with the atoms relaxed from where r²SCAN left them after a search in PBEsol, and corrected for its size, with r²SCAN's changes of energy in a larger supercell of 128 atoms", "program": "VASP 6.6.1, with our DFT code for the band gap and the permittivities, our DFT code for the step to the valence-band top, and pydefect 0.10.1 for the correction", "known_error": "This sort of defect wasn't checked systematically, but donors' levels deeper than 0.1 eV were 0.3 eV from measured ones on average, and anion vacancies' 0.5 eV; those tests had no larger supercell and no relaxation in the hybrid. This method failed a later check on impurities in Ge, which was that check's only host with a gap under 1 eV. It missed 9 of 19 measured levels, and we allowed at most a fifth. With each missed one put at a band edge, it was off by 31% of the gap on average, and a guess of mid-gap by 24%. That leaves out 11 more, which it hadn't settled or hadn't been run for. Any check of this hybrid's levels against measurement, here or in the notes, used r²SCAN's step from the supercell's highest filled level to the valence-band top. None was repeated with the hybrid's own step, which is used here. That step is calculated in our DFT code, and is taken to be the same in VASP."}, "notes": ["Charges from −1 to −3 were calculated, in a supercell of 54 atoms whose images lie 12.0 Å apart. There, at one mean-value k-point, away from Γ, VASP relaxed nine defect structures with PBEsol, and then, with r²SCAN, the best at each charge that the defect held. A relaxation stops, often at its first step in the second functional, once it is predicted to gain under 4 meV more in the first or 8 meV in the second, and that gain is counted. One that runs out of steps may have up to 50 meV left. The size correction (after Kumagai and Oba) uses a static permittivity of 17.5. Across a direct gap of only 0.37 eV that permittivity may be too large, and so the correction too small.", "Only the nearest neighbours are listed, so longer bonds may be left out."], "caution": "Some of these results are doubtful; see the notes after them.", "structure": {"origin_choice": 2, "cell": {"a": 5.673}, "sites": [["Ge", "8a", 0.125, 0.125, 0.125]], "relaxed_in": "r²SCAN", "starting_structure": "a measured one from the Crystallography Open Database"}, "values": {"host_band_gap_eV": 0.77, "stable_charges": null, "transition_levels": [{"charges": "0/-1", "above_valence_band_eV": null, "below_conduction_band_eV": null}, {"charges": "-1/-2", "above_valence_band_eV": 0.47, "below_conduction_band_eV": 0.29}, {"charges": "-2/-3", "above_valence_band_eV": 0.61, "below_conduction_band_eV": 0.16}]}, "ground_state": {"method": "r²SCAN", "program": "our DFT code", "energy_above_hull_meV_per_atom": 0, "magnetic_order": "none"}, "notes_on_the_results": {"notes": ["VASP then relaxed the perfect cell and three of the defect's structures in HSE06, on the same lattice. The perfect cell's atoms hardly moved. The valence-band top is the perfect cell's highest level, moved by HSE06's own step from its k-point to the true top, and the gap of 0.8 eV is HSE06's by our DFT code. The step from the perfect cell's highest filled level to the valence-band top is 0.30 eV, by two HSE06 runs in our DFT code on r²SCAN's structures: the perfect supercell at its one k-point, and the crystal's own cell on a k-mesh. Having only one k-point shifts that level, usually downwards through the exact exchange, and counting the step from it cancels that error.", "The study in r²SCAN has these doubts. No charge more positive than −1 was calculated. The defect may rearrange again to take more carriers, so which of those are stable isn't known. The hybrid started only from its structures, so a level beside a charge of 0 isn't settled here either.", "With r²SCAN, VASP also relaxed the states that are stable or nearly so in a larger supercell, of 128 atoms whose images lie 16.0 Å apart, and corrected them likewise. That changed their energies by +0.41 eV at −1, +0.20 eV at −2 and +0.17 eV at −3. HSE06 wasn't run in that cell, and its energies at those charges are given the same changes. A still larger cell might move a level by up to as much again, either way.", "As the Fermi level rises through the gap, the defect's charge seems to go from 0 to −1, then −2, then −3. (0/−1) is shallow: no supercell had that charge, and a hydrogen-like model with a calculated band mass of 0.27 free-electron masses binds it by roughly 0.012 eV. (−1/−2) lies 0.47 eV above the valence-band top and 0.29 eV below the conduction-band bottom. (−2/−3) lies 0.61 eV above the valence-band top and 0.16 eV below the conduction-band bottom. No positive state was found to be stable in the gap.", "At a charge of −3, it has 7 Ge at 2.72 to 3.16 Å, where Ge had 4 Ge at 2.46 Å, and lies 1.3 Å off the site, and one Ge atom has moved 1.5 Å away from the defect's site. At a charge of −2, with one unpaired electron and 32% of the atoms' spin on two Ge, it has 6 Ge at 2.72 to 3.12 Å, where Ge had 4 Ge at 2.46 Å, and lies 1.2 Å off the site, and one Ge atom has moved 1.4 Å away from the defect's site. At a charge of −1, it has 6 Ge at 2.70 to 3.19 Å, where Ge had 4 Ge at 2.46 Å, and lies 1.3 Å off the site, and one Ge atom has moved 1.2 Å away from the defect's site.", "The defect's own relaxation in HSE06 gained 0.01 eV at −1, 0.01 eV at −2 and 0.01 eV at −3.", "No figures are given for its capture of a hole at a charge of −2, since the larger supercell changed the energies of the two charges very unequally, but the atoms' relaxation between them was calculated only in the smaller one.", "No run was made at a charge of 0, so a deeper state there isn't ruled out. No run was made at a positive charge, since the search stops where PBEsol shows no level of the defect's own for more holes, so such a state isn't ruled out. That near the conduction-band bottom, and at so high a charge, (−1/−2) and (−2/−3) may not lie in the gap at all, given the error of the correction for the cell's size.", "The charge −2 is stable by only 0.07 eV, which is within this method's error, so it may not be stable at all.", "The remaining notes are on the crystal's structure and ground state.", "In r²SCAN, a gap as narrow as this crystal's is often half the real one, or less."]}, "run_times": {"this_property": ["Our DFT code, r²SCAN single point (2 atoms, 6×6×6 k-mesh): 4 s on 4 vCPUs (Intel Xeon).", "Our DFT code, HSE06 single point with band energies (2 atoms, 7×7×7 k-mesh, bands at 3 k-points): 10 s on 16 vCPUs (AMD EPYC).", "Our DFT code, r²SCAN single point with band energies (2 atoms, 7×7×7 k-mesh, bands at 4 k-points): 5 s on 4 vCPUs (Intel Xeon).", "Our DFT code, r²SCAN DFPT Γ-point phonons, permittivity and Born charges with their ground state (2 atoms, 9×9×9 k-mesh, further k-points of its own for the field's response): 20 s on 4 vCPUs (Intel Xeon).", "pydefect, finite-size charge corrections, 20 runs: 1 to 2 s each on 4 vCPUs (AMD EPYC), summing to 37 s.", "Our DFT code, HSE06 single point of the perfect supercell for the step to the valence-band top (54 atoms, 1 k-point): 16 s on 16 vCPUs (Intel Xeon).", "Our DFT code, HSE06 single point with band edges for the step to the valence-band top (2 atoms, 576 k-points): 7 s on 16 vCPUs (Intel Xeon).", "Its runs, timed or not, include those on the perfect crystal, and the semilocal search for the defect's structures."]}}